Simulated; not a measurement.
{"material": "amorphous SiO₂/largely crystalline HfO₂ with an oxide layer of 75% Rb and 25% Y", "family": "dipole layers between amorphous silica and largely crystalline hafnia", "design": {"dopant": "Rb", "codopant": "Y", "share": 25}, "added_cations_1e14_per_cm2": {"Rb": 5.44, "Y": 1.81}, "method": "Learned potentials made this structure. NEP89 quenched the two films, and PET-MAD relaxed them, and then, with every mass set to 25 u, melted the middle of the stack at 5000 K, held it at 3200 K for 4.5 ps, cooled it to 1400 K in 9 ps and then to 100 K, and relaxed it. r²SCAN at 500 eV (PAW, Γ point, dipole correction) then relaxed it for up to 12 steps, towards 0.12 eV/Å. Atoms tagged 0 stayed where the potentials put them, and those tagged 2 moved as one body. The undoped stacks' and crystalline oxides' values were calculated beforehand in the DFT code, with the same PAW files. A threshold shift is the vacuum step of a blank, which is the same stack with a layer of HfO₂, less this stack's.", "check_against_measurements": "This method missed its check: for six elements, differences between mean shifts were 0.32 V off, where 0.25 was allowed and predicting no change gives 0.44. That supports a large change's direction, and not its size. The other quantities are unchecked. No measured shift was compared for Rb. Measured with Y alone, in other stacks: −0.14 V for 0.1 nm of its oxide, and −0.22 V for 0.7 nm (Zheng et al., IEEE Transactions on Electron Devices, 2022).", "limits": "There is no silicon channel, gate metal or fixed charge, and the layer was put at the interface by hand. The potentials have no explicit long-range electrostatics. PET-MAD's energies favour large dipoles more than r²SCAN's do, so it probably exaggerates differences between layers. The slab's free faces can set its gap. The melt's height is fixed by an assumed volume for each oxide, which the added thickness mostly repeats.", "note": "This is one small glass. Its step scatters from glass to glass by 0.6 to 1.2 V, depending on the layer, so only the mean of many is a prediction. A state's shares are as the DFT code divides it among the atoms, and another division would give other shares.", "zero_of_the_shifts": "The blank only adds HfO₂ to HfO₂, which should shift nothing, yet its vacuum step lies 0.26 ± 0.05 V from that of the stack with no layer, for an unknown cause. So the zero of these shifts is unsure by about that much, and those from the blank were mostly more negative than the measured ones.", "threshold_shift_of_all_cells_V": {"mean": -1.668, "standard_error": 0.107, "cells": 122, "mean_from_the_stack_with_no_layer": -1.406}, "r2SCAN": {"vacuum_step_hafnia_less_silica_eV": -0.49, "slab_gap_eV": 3.425, "highest_filled_state_shares": {"Si": 0.01, "O": 0.94, "Hf": 0.05, "Rb": 0.01, "Y": 0.0}, "lowest_empty_state_shares": {"Si": 0.38, "O": 0.56, "Hf": 0.0, "Rb": 0.05, "Y": 0.0}, "threshold_shift_V": -1.305, "largest_force_left_eV_per_angstrom": 0.082, "dopants": {"Rb": {"effective_coordination_number": 5.75, "oxygen_bond_angstrom": 2.969, "share_of_its_oxygens_on_Si": 0.57, "share_of_its_oxygens_on_Hf": 0.5}, "Y": {"effective_coordination_number": 5.32, "oxygen_bond_angstrom": 2.25, "share_of_its_oxygens_on_Si": 0.5, "share_of_its_oxygens_on_Hf": 0.58}}, "Si_O_Si_bridges": 44, "oxygens_on_one_Si": 8, "O_O_bonds": 0}, "structure_from_the_learned_potentials": {"cell_angstrom": [10.5, 10.5, 29.0], "elements": "Si O O Si O O Si O O O O O O O O O O O Si Si O Si O O O O Si Si O O Si O O Si Si O Si O Si Si O O O O Si Si O O O O O O O Si Si O O O Si Si Si O O Si O O O Si O O O Si O O O O Hf O O O O Hf O O O O Hf O O O O O O Hf O Hf O O Hf O O O O Hf Hf Hf Hf Hf O Hf Hf Hf Hf O Hf Hf Hf O Hf O O O O Hf O Hf O O O O O O O O O O Hf O O Hf O Hf O O O O Rb O Y O Rb Rb O Rb O Rb Rb Y", "tags": "00100110100011011001000010011011101100100111100001101101110010010111010111121121111211222212122221221222112121112122112211122111221212221122211211111111111111", "positions_angstrom": [[9.808, 4.388, 5.963], [6.827, 3.411, 7.757], [0.209, 8.279, 14.016], [0.954, 9.727, 6.411], [6.502, 7.398, 5.415], [4.754, 6.795, 9.979], [3.004, 4.536, 9.16], [2.878, 5.903, 8.319], [8.757, 7.924, 9.642], [0.759, 0.532, 5.425], [5.803, 4.938, 5.967], [9.678, 7.114, 7.419], [4.457, 6.347, 12.743], [5.102, 1.723, 9.989], [9.866, 4.404, 7.578], [3.172, 8.507, 8.982], [0.445, 1.388, 12.451], [4.779, 7.23, 7.252], [6.358, 0.833, 6.399], [5.888, 3.264, 14.771], [8.28, 4.0, 5.569], [10.03, 7.358, 5.856], [0.396, 3.266, 5.471], [7.738, 0.859, 7.298], [10.078, 5.173, 9.985], [0.888, 8.255, 5.73], [6.811, 3.658, 6.161], [9.705, 9.163, 10.258], [3.352, 10.171, 11.078], [4.859, 0.7, 7.115], [0.057, 3.946, 9.016], [2.662, 7.609, 11.352], [8.663, 4.015, 11.941], [3.263, 0.778, 7.549], [5.725, 3.123, 9.116], [3.176, 4.966, 10.73], [3.914, 7.117, 8.595], [10.159, 9.804, 7.433], [7.077, 4.399, 11.773], [6.037, 6.415, 6.61], [4.265, 3.652, 8.576], [9.955, 6.397, 12.302], [6.505, 3.76, 10.377], [1.648, 3.825, 8.751], [3.794, 6.379, 11.314], [0.844, 1.93, 6.276], [7.196, 6.24, 7.769], [6.655, 10.052, 5.418], [10.175, 5.834, 5.289], [6.934, 5.959, 11.814], [0.752, 4.048, 12.094], [2.39, 1.992, 6.839], [0.848, 9.149, 10.157], [3.558, 1.221, 10.428], [7.415, 8.677, 5.812], [9.095, 0.053, 9.539], [10.472, 2.643, 10.062], [2.84, 0.922, 9.047], [9.21, 0.554, 7.945], [8.287, 7.394, 8.187], [0.929, 2.505, 11.47], [6.299, 2.237, 5.554], [8.869, 8.301, 5.168], [2.453, 8.904, 10.388], [10.222, 1.77, 7.475], [9.29, 9.008, 11.825], [6.397, 3.8, 13.206], [9.987, 4.961, 11.609], [7.6, 8.695, 7.454], [2.597, 2.277, 11.179], [2.43, 9.941, 7.079], [9.543, 7.817, 13.063], [4.546, 0.306, 18.378], [0.844, 9.329, 18.898], [6.133, 5.534, 20.155], [6.204, 9.156, 23.821], [6.249, 4.336, 17.985], [9.066, 8.108, 19.404], [2.706, 9.158, 23.823], [4.052, 8.067, 17.94], [2.702, 8.059, 20.022], [0.843, 0.984, 19.487], [7.779, 1.137, 18.178], [4.45, 6.753, 21.819], [4.238, 0.482, 15.823], [6.402, 7.999, 19.432], [4.449, 2.755, 23.395], [9.702, 6.717, 23.78], [0.952, 9.478, 22.01], [2.702, 3.904, 23.832], [6.883, 9.416, 17.229], [6.2, 1.462, 23.766], [2.787, 5.379, 20.143], [2.703, 0.093, 22.289], [0.945, 1.507, 21.81], [6.204, 0.093, 22.293], [4.448, 1.502, 21.809], [4.293, 3.275, 14.925], [9.704, 0.097, 22.296], [9.704, 9.16, 23.828], [9.806, 5.69, 20.236], [4.453, 9.476, 22.004], [7.953, 1.506, 21.813], [4.454, 8.009, 23.399], [1.413, 4.312, 18.872], [7.622, 9.653, 19.209], [0.95, 2.755, 23.4], [4.254, 6.719, 19.684], [6.197, 3.904, 23.822], [0.64, 7.473, 19.793], [7.963, 6.356, 19.61], [8.163, 2.303, 19.72], [7.955, 8.009, 23.4], [6.683, 1.864, 15.132], [6.201, 5.344, 22.299], [2.701, 5.344, 22.305], [5.868, 7.594, 17.2], [0.989, 6.279, 18.315], [0.953, 8.011, 23.405], [9.7, 1.465, 23.77], [7.387, 6.277, 17.623], [2.718, 0.349, 20.206], [4.792, 5.704, 17.951], [9.702, 5.347, 22.306], [7.956, 6.755, 21.818], [2.892, 9.566, 18.579], [9.444, 0.39, 20.107], [6.338, 0.262, 20.257], [7.953, 4.229, 22.013], [7.957, 9.478, 22.007], [8.133, 4.112, 18.737], [2.703, 6.716, 23.776], [1.77, 0.753, 17.684], [2.698, 1.462, 23.761], [0.952, 4.231, 22.018], [6.206, 6.714, 23.77], [5.906, 0.734, 16.696], [10.458, 2.8, 19.26], [4.448, 4.226, 22.008], [7.951, 2.758, 23.4], [9.7, 3.906, 23.832], [4.57, 1.778, 19.714], [2.932, 2.83, 19.136], [0.948, 6.758, 21.822], [6.206, 2.927, 19.805], [5.415, 7.455, 15.361], [9.719, 8.001, 16.452], [1.637, 3.887, 16.999], [6.394, 6.229, 13.958], [6.554, 4.435, 15.753], [9.418, 3.16, 16.222], [2.71, 5.932, 15.041], [5.254, 2.585, 17.503], [8.348, 1.175, 12.671], [8.105, 7.608, 13.794], [6.425, 8.58, 11.302], [2.145, 10.166, 13.812], [3.164, 2.31, 16.717]]}, "structure_after_r2SCAN": {"cell_angstrom": [10.5, 10.5, 29.0], "elements": "Si O O Si O O Si O O O O O O O O O O O Si Si O Si O O O O Si Si O O Si O O Si Si O Si O Si Si O O O O Si Si O O O O O O O Si Si O O O Si Si Si O O Si O O O Si O O O Si O O O O Hf O O O O Hf O O O O Hf O O O O O O Hf O Hf O O Hf O O O O Hf Hf Hf Hf Hf O Hf Hf Hf Hf O Hf Hf Hf O Hf O O O O Hf O Hf O O O O O O O O O O Hf O O Hf O Hf O O O O Rb O Y O Rb Rb O Rb O Rb Rb Y", "tags": "00100110100011011001000010011011101100100111100001101101110010010111010111121121111211222212122221221222112121112122112211122111221212221122211211111111111111", "positions_angstrom": [[9.808, 4.388, 5.963], [6.827, 3.411, 7.757], [0.391, 8.445, 13.866], [0.954, 9.727, 6.411], [6.502, 7.398, 5.415], [4.757, 6.804, 9.958], [3.006, 4.537, 9.155], [2.878, 5.903, 8.319], [8.79, 7.962, 9.616], [0.759, 0.532, 5.425], [5.803, 4.938, 5.967], [9.678, 7.114, 7.419], [4.464, 6.441, 12.681], [5.124, 1.808, 10.054], [9.866, 4.404, 7.578], [3.204, 8.533, 8.959], [0.328, 1.492, 12.442], [4.779, 7.23, 7.252], [6.358, 0.833, 6.399], [5.603, 3.78, 14.374], [8.28, 4.0, 5.569], [10.03, 7.358, 5.856], [0.396, 3.266, 5.471], [7.738, 0.859, 7.298], [10.18, 5.279, 9.925], [0.888, 8.255, 5.73], [6.811, 3.658, 6.161], [9.73, 9.205, 10.221], [3.374, 10.199, 11.048], [4.859, 0.7, 7.115], [0.083, 3.996, 9.004], [2.628, 7.616, 11.284], [8.64, 4.282, 11.85], [3.263, 0.778, 7.549], [5.737, 3.192, 9.112], [3.182, 4.978, 10.715], [3.914, 7.117, 8.595], [10.159, 9.804, 7.433], [7.081, 4.753, 11.593], [6.037, 6.415, 6.61], [4.265, 3.652, 8.576], [10.101, 6.543, 12.219], [6.531, 3.977, 10.256], [1.664, 3.807, 8.732], [3.783, 6.409, 11.282], [0.844, 1.93, 6.276], [7.196, 6.24, 7.769], [6.655, 10.052, 5.418], [10.175, 5.834, 5.289], [7.014, 6.321, 11.601], [0.742, 4.123, 12.053], [2.39, 1.992, 6.839], [0.871, 9.213, 10.095], [3.561, 1.271, 10.444], [7.415, 8.677, 5.812], [9.083, 0.089, 9.528], [10.431, 2.712, 10.049], [2.883, 0.973, 9.045], [9.21, 0.554, 7.945], [8.287, 7.394, 8.187], [0.879, 2.573, 11.463], [6.299, 2.237, 5.554], [8.869, 8.301, 5.168], [2.463, 8.933, 10.355], [10.222, 1.77, 7.475], [9.326, 9.113, 11.776], [6.272, 4.187, 12.901], [10.04, 5.104, 11.548], [7.6, 8.695, 7.454], [2.543, 2.283, 11.182], [2.43, 9.941, 7.079], [9.683, 7.951, 12.985], [4.322, 1.002, 18.046], [0.564, 10.149, 18.335], [5.851, 6.305, 19.558], [5.932, 9.958, 23.238], [5.904, 5.068, 17.566], [8.814, 8.855, 18.852], [2.434, 9.961, 23.24], [3.763, 8.866, 17.279], [2.453, 8.887, 19.411], [0.568, 1.793, 18.914], [7.469, 1.92, 17.615], [4.179, 7.556, 21.235], [3.847, 1.104, 15.542], [6.14, 8.757, 18.866], [4.177, 3.558, 22.812], [9.43, 7.52, 23.197], [0.681, 10.28, 21.426], [2.431, 4.706, 23.249], [6.634, 10.175, 16.718], [5.928, 2.265, 23.182], [2.488, 6.198, 19.563], [2.431, 0.895, 21.706], [0.673, 2.31, 21.227], [5.933, 0.896, 21.71], [4.177, 2.305, 21.226], [4.014, 3.809, 14.418], [9.432, 0.9, 21.712], [9.432, 9.963, 23.244], [9.591, 6.421, 19.622], [4.182, 10.278, 21.421], [7.681, 2.309, 21.23], [4.182, 8.812, 22.816], [0.995, 5.143, 18.379], [7.386, 10.417, 18.699], [0.678, 3.558, 22.817], [3.962, 7.532, 19.093], [5.926, 4.707, 23.239], [0.397, 8.297, 19.223], [7.71, 7.098, 19.017], [7.855, 3.047, 19.184], [7.684, 8.812, 22.817], [6.366, 2.389, 14.76], [5.929, 6.146, 21.716], [2.43, 6.147, 21.722], [5.621, 8.374, 16.653], [0.741, 7.134, 17.727], [0.682, 8.814, 22.822], [9.429, 2.267, 23.187], [7.1, 7.02, 17.05], [2.413, 1.144, 19.633], [4.504, 6.506, 17.374], [9.431, 6.15, 21.723], [7.684, 7.558, 21.234], [2.622, 10.381, 17.945], [9.159, 1.164, 19.536], [6.164, 1.071, 19.705], [7.682, 5.032, 21.429], [7.685, 10.281, 21.424], [7.813, 4.884, 18.215], [2.431, 7.519, 23.193], [1.48, 1.544, 17.097], [2.427, 2.265, 23.177], [0.68, 5.033, 21.434], [5.934, 7.516, 23.187], [5.554, 1.427, 16.356], [10.072, 3.566, 18.707], [4.176, 5.029, 21.424], [7.679, 3.56, 22.816], [9.428, 4.709, 23.249], [4.167, 2.617, 19.168], [2.453, 3.598, 18.667], [0.677, 7.561, 21.239], [5.877, 3.697, 19.283], [5.407, 8.235, 14.76], [9.463, 8.992, 16.041], [1.242, 4.676, 16.517], [6.408, 6.658, 13.787], [6.242, 4.965, 15.369], [9.089, 3.914, 15.74], [2.473, 6.765, 14.892], [4.79, 3.328, 17.088], [8.189, 1.426, 12.438], [8.292, 7.747, 13.771], [6.348, 8.891, 11.042], [2.204, 10.424, 13.711], [2.761, 3.112, 16.134]]}, "run_times": ["melt and quench of 2 cells with the learned potential PET-MAD, 64 runs (158 atoms): 3,027 to 5,849 s each on 4 vCPUs (AMD EPYC).", "r²SCAN relaxation, 123 runs (158 atoms): 144 to 1,060 s each on 16 vCPUs (AMD EPYC, Intel Xeon).", "HSE06 single point, 4 runs (158 atoms): 428 to 952 s each on 16 vCPUs (AMD EPYC, Intel Xeon)."]}